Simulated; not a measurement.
{"formula": "LaNi2Pt3", "space_group": "P6/mmm", "property": "relaxed structure and formation energy", "method": {"name": "r²SCAN", "program": "dft", "known_error": "On magnetic metals in our tests, it missed measured formation enthalpies by 0.08 eV per atom and volumes by 2% on average. Its competing phases and elements may have used any of our builds. Put on one zero, their energies agreed within 0.13 meV per atom in nine of ten, but about one magnetic run in fifty ended in another state."}, "notes": ["A learned potential took the relaxation's first steps, and DFT finished it. No distortion of lower symmetry was looked for, except any that an order of spins or orbitals brings, so the crystal may be unstable against one.", "The values with spin–orbit coupling rest on a further run, with no atom moved and the spins started along c. All the others leave it out.", "The hull is built from a list of measured and predicted phases of these elements, in the same method. Most of those were relaxed by a learned potential and then loosely by DFT, which in a few left the potential's cell as it was.", "In our tests the cohesive energies of 22 transition metals missed by 0.4 eV per atom on average, and a compound carries its elements' errors in proportion.", "The states at the Fermi level are averaged over about 0.1 eV.", "The formation energy is relative to double hcp La, ferromagnetic fcc Ni and fcc Pt.", "Our list of phases has no other structure of this formula, so none was compared."], "caution": "Some of these results are doubtful; see the notes after them.", "values": {"formation_energy_eV_per_atom": -0.71, "energy_above_hull_meV_per_atom": 0, "cohesive_energy_eV_per_atom": 5.76, "band_gap_eV": 0.0, "states_at_fermi_level_per_eV_per_atom": 0.76, "unenhanced_sommerfeld_coefficient_mJ_per_K2_per_mol_of_atoms": 1.79, "density_g_per_cm3": 13.84, "volume_Å3_per_atom": 16.82, "magnetic_order": "antiferromagnetic", "kind_of_order_is_decided_in_this_method": false, "net_moment_μB_per_formula_unit": 0.0, "formation_energy_with_spin_orbit_eV_per_atom": -0.704, "band_gap_with_spin_orbit_eV": 0.0, "states_at_fermi_level_with_spin_orbit_per_eV_per_atom": 0.76, "dimensions_of_bonding": 3, "is_polar": false, "nearest_neighbours_Å": {"Ni–Pt": 2.55, "La–Ni": 3.1}, "neighbours": {"La": "6 Ni at 3.10 Å and 12 Pt at 3.36 Å", "Ni": "6 Pt at 2.55 Å, 3 La at 3.10 Å and 3 Ni at 3.10 Å", "Pt": "4 Ni at 2.55 Å, 4 Pt at 2.68 Å and 4 La at 3.36 Å [icosahedron]"}, "lowest_mixture_of_other_formulas": [{"formula": "La2Ni5Pt5", "space_group": "Pmmm", "share_of_atoms": 0.667, "formation_energy_eV_per_atom": -0.655, "structure_is_by_analogy": true}, {"formula": "LaNiPt4", "space_group": "P6/mmm", "share_of_atoms": 0.333, "formation_energy_eV_per_atom": -0.775, "structure_is_by_analogy": true}], "energy_above_that_mixture_meV_per_atom": -15}, "structure": {"cell": {"a": 5.365, "c": 4.05}, "sites": [["La", "1a", 0, 0, 0], ["Ni", "2c", "1/3", "2/3", 0], ["Pt", "3g", 0.5, 0, 0.5]], "relaxed_in": "r²SCAN", "before_relaxation": {"source": "a calculated one from the Open Quantum Materials Database", "space_group": "P6/mmm", "cell": {"a": 5.374, "c": 4.109}, "sites": [["La", "1a", 0, 0, 0], ["Ni", "2c", "1/3", "2/3", 0], ["Pt", "3g", 0.5, 0, 0.5]]}}, "notes_on_the_results": {"notes": ["The relaxed crystal is itself among the listed phases, one from OQMD.", "The magnetic order is undecided, since the lowest states are too close to rank with confidence. DFT often gives a metal weak moments that the real one lacks, so this one's may not be real.", "The moments vanish in a run with spin–orbit coupling, so the magnetic order that is given may exist only without it."]}, "run_times": {"relaxation_and_ground_state": ["The learned potential PET-OMat, first guess at the structure, which DFT may not use (6 atoms): 7 s on 4 vCPUs (Intel Xeon).", "r²SCAN single point, 16 runs: from 8 s (6 atoms, 150 k-points, spin-polarised) to 67 s (6 atoms, 640 k-points, spin-polarised, light settings) on 4 vCPUs, summing to 7.2 min.", "r²SCAN single point (12 atoms, 320 k-points, spin-polarised, light settings): 50 s on 16 vCPUs (AMD EPYC).", "r²SCAN relaxation, 4 runs: from 9 s (6 atoms, 441 k-points, 4 steps) to 2.5 min (12 atoms, 486 k-points, spin-polarised, 5 steps) on 4 vCPUs, summing to 3.1 min.", "r²SCAN single point with band energies (12 atoms, 486 k-points, bands at 95 k-points, spin-polarised): 68 s on 4 vCPUs (Intel Xeon 6975P-C).", "r²SCAN single point with density of states (12 atoms, 144 k-points, 1,152-point k-mesh for the density of states, spin-polarised): 27 s on 4 vCPUs (AMD EPYC 9R45).", "r²SCAN+SOC single point with density of states, with its SCF unconverged (12 atoms, 144 k-points, 1,152-point k-mesh for the density of states): 20 min on 4 vCPUs (AMD EPYC).", "r²SCAN+SOC single point with density of states (12 atoms, 144 k-points, 1,152-point k-mesh for the density of states): 12 min on 16 vCPUs (AMD EPYC).", "r²SCAN+SOC single point with density of states (12 atoms, 144 k-points, 1,152-point k-mesh for the density of states): 84 s on 16 vCPUs (AMD EPYC).", "Together these used 6.0 vCPU-hours."]}}